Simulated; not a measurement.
{"title": "Sn in place of Si, by its depth in Si(001)-2×1, with its top layer of As", "sort": "surface segregation", "process": "epitaxy on Si from the vapour, or its doping, pretreatment or contamination", "equation": "Sn (deep) + Si (shallow) → Sn (shallow) + Si (deep)", "surface": "Si(001)-2×1, with its top layer of As: rows of dimers, eight to a cell. It is clean.", "series": [{"series": "surface segregation, as the dopant changes (crystal: Si; face: (001)-2×1; cover: none; top layers: with its top layer of As; where the dopant replaces only Si, whose outermost layer is the buried second one)", "what_changes": "the dopant", "here": "Sn"}, {"series": "surface segregation, as the top layers change (dopant: Sn; crystal: Si; face: (001)-2×1; cover: none)", "what_changes": "the top layers", "here": "with its top layer of As, where the dopant replaces only Si, whose outermost layer is the buried second one"}], "method": {"slab": "The slab has 14 atomic layers, and was built at the bulk's r²SCAN+rVV10 lattice constants. Its lowest two layers are held, as is the underside's ending of H. The top's reconstruction and cover were chosen, and weren't tested against others. The dopant was relaxed from the lattice's sites. No other form, such as an interstitial, was searched for. For this record DFT relaxed all but the 64 held atoms of the slab's 256 (SnSi₂₀₇As₁₆H₃₂), in a periodic cell of 15.37 by 15.37 Å at 90° (2.36 nm²) that is 32.5 Å high.", "dft": "Plane-wave PAW DFT in our DFT code, with a cutoff of 510 eV (around which the plane waves fade out), the single k-point (0.25, 0.25), Gaussian smearing of 0.02 eV and a dipole correction. Structures were converged on r²SCAN+rVV10's own forces, to 0.03 eV/Å unless a doubt says otherwise, by our optimiser, in which a learned potential only chooses the next point. Each energy is then a single point with a search for lower electronic states, magnetic ones included. The values in HSE06-D3(BJ), rev-vdW-DF2, RPBE and ωB97M-V are such single points on r²SCAN+rVV10's structures, and not those methods' own minima or saddles. RPBE has no dispersion term, so can put a state that dispersion binds, as it does a large adsorbed molecule, far too high.", "search": "Each slab was relaxed by DFT from the built lattice, with no search for rebuilt forms, so a lower form may exist."}, "known_errors": ["This sort of step missed our check against measurements. Against 6 measured segregation enthalpies on Si(001) and Ge(001), r²SCAN+rVV10 was off by 0.29 eV on average (53% of their mean size), and too low in 4. On the same structures the error was 0.30 eV (53%) in HSE06-D3(BJ), 0.26 eV (47%) in rev-vdW-DF2, 0.28 eV (51%) in RPBE. Of 9 differences over 0.3 eV between those cases, r²SCAN+rVV10 had the right sign in 8, and was off by 0.39 eV (72%) on average. The references are all one laboratory's, from growth that may not have reached equilibrium, and no compound was checked.", "On our structures, mostly of non-metals, VASP's single points repeated 133 of r²SCAN+rVV10's barriers to 0.008 eV on average (1% of their mean size), and 159 reaction energies to 0.012 eV (1%). A finer k-mesh moved such values by under 0.01 eV on average (under 1%), and by 0.17 eV at most.", "Segregation energies can depend more on the k-mesh than that average, where the dopant gives a carrier. A dopant can also give its carrier to the surface's own states, and its energy then needn't have levelled off by the deep reference's layer.", "Energies are electronic ones, extrapolated to no smearing, with no zero-point, thermal or entropy terms and no spin–orbit coupling. They hold for this slab and coverage, and the slab's size wasn't varied for this case."], "doubts": ["Some of these results are doubtful; see the notes after them."], "values": [{"quantity": "segregation energy to the second atomic layer", "definition": "The neutral slab's energy with the Sn atom there, less that with it in the ninth atomic layer, so it's negative where the shallower site is favoured. There is one Sn atom to 236 Å² of the face, so neither state is the dilute bulk's.", "eV": {"r²SCAN+rVV10": -0.5, "HSE06-D3(BJ)": -0.47, "rev-vdW-DF2": -0.51, "RPBE": -0.51, "ωB97M-V": -0.44}, "agreement": "The slab's 4 methods with dispersion agree on the sign, and span 0.07 eV, or 14% of r²SCAN+rVV10's value. RPBE, without dispersion, has the same sign as r²SCAN+rVV10."}, {"quantity": "segregation energy to the third atomic layer (between the dimer rows)", "definition": "As for the value before, at this site.", "eV": {"r²SCAN+rVV10": -0.4, "HSE06-D3(BJ)": -0.39, "rev-vdW-DF2": -0.38, "RPBE": -0.38, "ωB97M-V": -0.41}, "agreement": "The slab's 4 methods with dispersion agree on the sign, and span 0.03 eV, or 7% of r²SCAN+rVV10's value. RPBE, without dispersion, has the same sign as r²SCAN+rVV10."}, {"quantity": "segregation energy to the third atomic layer (under a dimer row)", "definition": "As for the value before, at this site.", "eV": {"r²SCAN+rVV10": 0.3, "HSE06-D3(BJ)": 0.34, "rev-vdW-DF2": 0.25, "RPBE": 0.26, "ωB97M-V": 0.35}, "agreement": "The slab's 4 methods with dispersion agree on the sign, and span 0.10 eV, or 33% of r²SCAN+rVV10's value. RPBE, without dispersion, has the same sign as r²SCAN+rVV10."}, {"quantity": "segregation energy to the fourth atomic layer (between the dimer rows)", "definition": "As for the value before, at this site.", "eV": {"r²SCAN+rVV10": -0.28, "HSE06-D3(BJ)": -0.28, "rev-vdW-DF2": -0.26, "RPBE": -0.27, "ωB97M-V": -0.29}, "agreement": "The slab's 4 methods with dispersion agree on the sign, and span 0.03 eV, or 11% of r²SCAN+rVV10's value. RPBE, without dispersion, has the same sign as r²SCAN+rVV10."}, {"quantity": "segregation energy to the fourth atomic layer (under a dimer row)", "definition": "As for the value before, at this site.", "eV": {"r²SCAN+rVV10": 0.22, "HSE06-D3(BJ)": 0.23, "rev-vdW-DF2": 0.19, "RPBE": 0.2, "ωB97M-V": 0.23}, "agreement": "The slab's 4 methods with dispersion agree on the sign, and span 0.04 eV, or 18% of r²SCAN+rVV10's value. RPBE, without dispersion, has the same sign as r²SCAN+rVV10."}, {"quantity": "segregation energy to the sixth atomic layer", "definition": "As for the value before, at this site.", "eV": {"r²SCAN+rVV10": -0.01, "HSE06-D3(BJ)": -0.01, "rev-vdW-DF2": -0.02, "RPBE": -0.02, "ωB97M-V": -0.01}, "agreement": "The slab's 4 methods with dispersion agree on the sign, and span 0.01 eV."}], "states": {"about": "All of these are r²SCAN+rVV10's, unless a key names another method. An atom's number is its place in the cell, and a bonded neighbour is any atom within about 1.3 times the sum of the covalent radii, which at a saddle can be a mere contact. Bader's charges are left out where their basins were doubtful, and on a slab with covalent bonds between like atoms, where their signs can mislead. Löwdin's are on another scale, and are too positive by the electrons that their orbitals miss, as their mean shows. A slab's gap and edges are those of the whole thin slab at its k-points, surface states and underside included, so they aren't the material's own. Those points omit Γ, so they can overstate even the slab's gap, and serve only to compare states. The dipole is the whole cell's, and is positive where its positive end is on top.", "each": [{"state": "Sn in the second atomic layer", "formula": "SnSi₂₀₇As₁₆H₃₂", "forms_relaxed_by_dft": 4, "bonded_neighbours_Å": {"Sn23": "Si39 2.54, Si38 2.59, As11 2.66, As7 2.66"}, "loewdin_charges_e": {"Sn23": 0.3, "mean of all atoms": 0.04}, "gap_eV": {"r²SCAN+rVV10": 1.4, "HSE06-D3(BJ)": 1.82}, "band_edges_from_the_vacuum_eV": {"r²SCAN+rVV10": {"highest_filled": -5.7, "lowest_empty": -4.29}, "HSE06-D3(BJ)": {"highest_filled": -5.9, "lowest_empty": -4.08}}, "dipole_e_Å": -0.66, "positions_Å": "As7 8.45 3.64 24.88; As11 8.45 7.89 24.88; Sn23 7.79 5.77 23.42; Si38 5.60 5.77 22.04; Si39 9.68 5.77 21.72"}, {"state": "Sn in the third atomic layer (between the dimer rows)", "formula": "SnSi₂₀₇As₁₆H₃₂", "forms_relaxed_by_dft": 2, "bonded_neighbours_Å": {"Sn38": "Si22 2.57, Si23 2.57, Si54 2.57, Si58 2.57"}, "loewdin_charges_e": {"Sn38": 0.17, "mean of all atoms": 0.04}, "gap_eV": {"r²SCAN+rVV10": 1.41, "HSE06-D3(BJ)": 1.82}, "band_edges_from_the_vacuum_eV": {"r²SCAN+rVV10": {"highest_filled": -5.7, "lowest_empty": -4.29}, "HSE06-D3(BJ)": {"highest_filled": -5.91, "lowest_empty": -4.09}}, "dipole_e_Å": -0.66, "positions_Å": "Si22 3.51 5.77 23.42; Si23 8.02 5.77 23.42; Sn38 5.77 5.77 22.19; Si54 5.77 3.73 20.62; Si58 5.76 7.80 20.62"}, {"state": "Sn in the third atomic layer (under a dimer row)", "formula": "SnSi₂₀₇As₁₆H₃₂", "forms_relaxed_by_dft": 2, "bonded_neighbours_Å": {"Sn39": "Si59 2.50, Si55 2.50, Si24 2.51, Si23 2.51"}, "loewdin_charges_e": {"Sn39": 0.17, "mean of all atoms": 0.04}, "gap_eV": {"r²SCAN+rVV10": 1.39, "HSE06-D3(BJ)": 1.8}, "band_edges_from_the_vacuum_eV": {"r²SCAN+rVV10": {"highest_filled": -5.69, "lowest_empty": -4.3}, "HSE06-D3(BJ)": {"highest_filled": -5.89, "lowest_empty": -4.09}}, "dipole_e_Å": -0.67, "positions_Å": "Si23 7.76 5.77 23.43; Si24 11.46 5.76 23.43; Sn39 9.61 5.77 21.73; Si55 9.61 3.70 20.33; Si59 9.61 7.84 20.33"}, {"state": "Sn in the fourth atomic layer (between the dimer rows)", "formula": "SnSi₂₀₇As₁₆H₃₂", "forms_relaxed_by_dft": 2, "bonded_neighbours_Å": {"Sn58": "Si74 2.56, Si75 2.56, Si38 2.56, Si42 2.56"}, "loewdin_charges_e": {"Sn58": 0.18, "mean of all atoms": 0.04}, "gap_eV": {"r²SCAN+rVV10": 1.41, "HSE06-D3(BJ)": 1.82}, "band_edges_from_the_vacuum_eV": {"r²SCAN+rVV10": {"highest_filled": -5.71, "lowest_empty": -4.3}, "HSE06-D3(BJ)": {"highest_filled": -5.91, "lowest_empty": -4.09}}, "dipole_e_Å": -0.67, "positions_Å": "Si38 5.77 5.62 22.25; Si42 5.77 9.75 22.25; Sn58 5.76 7.69 20.73; Si74 3.78 7.69 19.11; Si75 7.75 7.69 19.11"}, {"state": "Sn in the fourth atomic layer (under a dimer row)", "formula": "SnSi₂₀₇As₁₆H₃₂", "forms_relaxed_by_dft": 2, "bonded_neighbours_Å": {"Sn59": "Si39 2.50, Si43 2.50, Si76 2.51, Si75 2.51"}, "loewdin_charges_e": {"Sn59": 0.15, "mean of all atoms": 0.04}, "gap_eV": {"r²SCAN+rVV10": 1.4, "HSE06-D3(BJ)": 1.81}, "band_edges_from_the_vacuum_eV": {"r²SCAN+rVV10": {"highest_filled": -5.7, "lowest_empty": -4.3}, "HSE06-D3(BJ)": {"highest_filled": -5.91, "lowest_empty": -4.09}}, "dipole_e_Å": -0.68, "positions_Å": "Si39 9.61 5.63 21.84; Si43 9.61 9.75 21.84; Sn59 9.61 7.69 20.43; Si75 7.47 7.69 19.12; Si76 11.75 7.69 19.12"}, {"state": "Sn in the sixth atomic layer", "formula": "SnSi₂₀₇As₁₆H₃₂", "forms_relaxed_by_dft": 2, "bonded_neighbours_Å": {"Sn87": "Si102 2.52, Si75 2.53, Si71 2.53, Si103 2.54"}, "loewdin_charges_e": {"Sn87": 0.17, "mean of all atoms": 0.04}, "gap_eV": {"r²SCAN+rVV10": 1.4, "HSE06-D3(BJ)": 1.81}, "band_edges_from_the_vacuum_eV": {"r²SCAN+rVV10": {"highest_filled": -5.7, "lowest_empty": -4.3}, "HSE06-D3(BJ)": {"highest_filled": -5.91, "lowest_empty": -4.09}}, "dipole_e_Å": -0.67, "positions_Å": "Si71 7.62 3.70 19.32; Si75 7.62 7.83 19.32; Sn87 7.64 5.77 17.85; Si102 5.62 5.77 16.34; Si103 9.75 5.77 16.44"}, {"state": "Sn in the ninth atomic layer", "formula": "SnSi₂₀₇As₁₆H₃₂", "forms_relaxed_by_dft": 2, "bonded_neighbours_Å": {"Sn139": "Si122 2.52, Si151 2.53, Si155 2.53, Si123 2.53"}, "loewdin_charges_e": {"Sn139": 0.17, "mean of all atoms": 0.04}, "gap_eV": {"r²SCAN+rVV10": 1.39, "HSE06-D3(BJ)": 1.8}, "band_edges_from_the_vacuum_eV": {"r²SCAN+rVV10": {"highest_filled": -5.69, "lowest_empty": -4.3}, "HSE06-D3(BJ)": {"highest_filled": -5.9, "lowest_empty": -4.1}}, "dipole_e_Å": -0.67, "positions_Å": "Si122 5.63 7.69 15.21; Si123 9.75 7.69 15.28; Sn139 7.71 7.69 13.78; Si151 7.70 5.63 12.32; Si155 7.70 9.74 12.32"}]}, "notes_on_the_results": {"doubts": ["As DFT relaxed the state “Sn in the third atomic layer (under a dimer row)”, As8–Sn39 and As11–Sn39 parted."]}, "run_times": ["r²SCAN+rVV10 relaxation in our DFT code, with the learned potential PET-MAD choosing the steps, 16 runs (256 atoms): 229 to 758 s each on 16 vCPUs (AMD EPYC, Intel Xeon).", "r²SCAN+rVV10 single point in our DFT code, with a search for lower electronic states, 16 runs (256 atoms): 261 to 735 s each on 16 vCPUs (AMD EPYC, Intel Xeon, Intel Xeon 6975P-C, Intel Xeon Platinum 8375C).", "rev-vdW-DF2 single point in our DFT code, with a search for lower electronic states, 7 runs (256 atoms): 191 to 401 s each on 16 vCPUs (AMD EPYC, Intel Xeon).", "RPBE single point in our DFT code, with a search for lower electronic states, 7 runs (256 atoms): 157 to 355 s each on 16 vCPUs (AMD EPYC, Intel Xeon, Intel Xeon 6975P-C).", "HSE06-D3(BJ) single point in our DFT code, with a search for lower electronic states, 7 runs (256 atoms): 39 to 53 s each on one H100.", "a run of our DFT code that needed more memory, 4 runs (256 atoms): 537 to 1,137 s each on 16 vCPUs (AMD EPYC).", "ωB97M-V single point in our DFT code, with a search for lower electronic states, 7 runs (256 atoms): 151 to 170 s each on one H100."]}